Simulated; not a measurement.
{"formula": "Li2O2", "space_group": "P-6m2", "property": "band gap", "method": {"name": "HSE06, without phonons or spin–orbit coupling, but for the values that name the coupling", "program": "dft", "known_error": "In our tests on 150 semiconductors to which it gave 1 to 4 eV, HSE06 missed the measured gap by 0.3 eV on average, and was up to about 1 eV too narrow in ionic ones."}, "caution": "The crystal's structure or ground state is in some doubt; see the notes after the results.", "values": {"band_gap_eV": 3.92, "gap_type": "indirect", "valence_top_at": "Γ", "conduction_bottom_at": "A", "least_direct_gap_eV": 4.5, "least_direct_gap_at": "A", "band_gap_with_spin_orbit_eV": 3.91}, "measured": ["Measured on Li2O2 (P63/mmc): optical gap 3.0 eV (powder, 295 K, UV/Vis diffuse reflectance)."], "structure": {"cell": {"a": 3.096, "c": 3.94}, "sites": [["Li", "1a", 0, 0, 0], ["Li", "1d", "1/3", "2/3", 0.5], ["O", "2i", "2/3", "1/3", 0.1934]], "relaxed_in": "r²SCAN", "starting_structure": "a calculated one from the Alexandria database"}, "ground_state": {"method": "r²SCAN", "program": "dft", "energy_above_hull_meV_per_atom": 31, "band_gap_eV": 2.35, "magnetic_order": "none"}, "notes_on_the_results": {"notes": ["The gap with spin–orbit coupling is HSE06's, less the 0.01 eV that the coupling takes from the gap in r²SCAN on this structure.", "The remaining notes are on the crystal's structure and ground state.", "The crystal lies 31 meV per atom above another structure of this formula, one from the Materials Project in space group P6_3/mmc."]}, "run_times": {"this_property": ["HSE06 single point (4 atoms, 384 k-points): 3 s on 16 vCPUs (AMD EPYC).", "r²SCAN+SOC single point with band energies (4 atoms, 384 k-points, with a search for the band edges): 8 s on 4 vCPUs (AMD EPYC).", "Together these used 80 vCPU-seconds.", "Of these, the runs added for a study of the band edges with spin–orbit coupling used 32 vCPU-seconds."]}}